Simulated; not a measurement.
{"formula": "Cd3BeTe4", "space_group": "I-42m", "property": "point defect", "of": {"defect": "Ni on Cd's site", "site": ["Cd", "2a", 0, 0, 0]}, "method": {"name": "HSE06 supercell at one k-point, with the atoms held where r²SCAN+rVV10 left them after a search in PBEsol, and corrected for its size", "program": "VASP 6.6.1, with our DFT code for the band gap and the permittivities, and pydefect 0.10.1 for the correction", "known_error": "Twelve levels of V to Ni in five semiconductors, none an oxide or halide, lay 0.2 eV too near the valence band on average and up to 0.75."}, "notes": ["Charges from +2 to −2 were calculated, in a supercell of 48 atoms whose images lie 11.8 Å apart. There, at one mean-value k-point, away from Γ, VASP relaxed 24 defect structures with PBEsol, and then, with r²SCAN+rVV10, the best at each charge that the defect held. A relaxation stops, often at its first step in the second functional, once it is predicted to gain under 4 meV more in the first or 8 meV in the second, and that gain is counted. One that runs out of steps may have up to 50 meV left. The size correction (after Kumagai and Oba) uses a static permittivity of 10.1 to 10.4 by axis. Of two sites it is on the one that is lowest at a charge of 0, by 0.00 eV in PBEsol. Its other charges were started only there, and on another site its levels may differ.", "Where Ni has a partly filled d or f shell, its levels are less sure, since its structures and spins come from semilocal functionals, and a hybrid too can misplace such a shell.", "An electron that might trap itself beside it wasn't sought. Only the nearest neighbours are listed, so longer bonds may be left out.", "The remaining notes are on the crystal's structure and ground state.", "The gap in r²SCAN+rVV10 is typically 20 to 30% too narrow, by our tests.", "With spin–orbit coupling a gap in r²SCAN+rVV10 is usually too narrow, so it needn't be nearer the real one than the gap without."], "values": {"host_band_gap_eV": 2.07, "stable_charges": [0, -1], "transition_levels": [{"charges": "0/-1", "above_valence_band_eV": 1.05, "below_conduction_band_eV": 1.02}]}, "structure": {"cell": {"a": 6.305, "c": 12.496}, "sites": [["Cd", "2a", 0, 0, 0], ["Cd", "4d", 0, 0.5, 0.25], ["Be", "2b", 0, 0, 0.5], ["Te", "8i", 0.2248, 0.2248, 0.3857]], "relaxed_in": "r²SCAN+rVV10", "starting_structure": "a calculated one from the Alexandria database"}, "ground_state": {"method": "r²SCAN+rVV10", "program": "our DFT code", "energy_above_hull_meV_per_atom": 15, "magnetic_order": "none"}, "notes_on_the_results": {"notes": ["VASP then ran HSE06 on four of the defect's structures and on the perfect cell, with the atoms held. Those are the states that were stable in r²SCAN or might become so, with any other spin that lay lowest in PBEsol but that neither of the two could hold, and the hybrid hasn't tested any other charge. The valence-band top is the perfect cell's highest level, moved by r²SCAN's step from its k-point to the true top, and the gap of 2.1 eV is HSE06's by our DFT code. These values leave out spin–orbit coupling, which narrows the ground state's gap by 0.27 eV.", "As the Fermi level rises through the gap, the defect's charge goes from 0 to −1. (0/−1) lies 1.05 eV above the valence-band top and 1.02 eV below the conduction-band bottom. No positive state was found to be stable in the gap.", "Counting from the valence-band top, the study from r²SCAN+rVV10's energies, in the same gap, has (0/−1) at 1.17 eV.", "At a charge of 0, with two unpaired electrons and 84% of the atoms' spin on one Ni, it has 4 Te at 2.59 to 2.65 Å, where Cd had 4 Te at 2.84 Å. At a charge of −1, with one unpaired electron and 97% of the atoms' spin on one Ni, it has 4 Te at 2.60 Å, where Cd had 4 Te at 2.84 Å.", "In HSE06 some of the charge is in a band at a charge of +1, so that state is left out."]}, "run_times": {"this_property": ["Our DFT code, r²SCAN single point, 2 runs (8 atoms): 8 s (36 k-points) and 11 s (147 k-points) on 4 vCPUs (AMD EPYC).", "Our DFT code, r²SCAN single point with band energies, 2 runs (8 atoms, 36 k-points): 7 s (bands at 3 k-points) and 16 s (bands at 39 k-points) on 4 vCPUs (AMD EPYC).", "Our DFT code, HSE06 single point with band energies (8 atoms, 75 k-points, bands at 2 k-points): 69 s on 16 vCPUs (AMD EPYC).", "Our DFT code, r²SCAN single point with band energies (8 atoms, 75 k-points, bands at 4 k-points): 9 s on 4 vCPUs (AMD EPYC).", "Our DFT code, r²SCAN DFPT Γ-point phonons, permittivity and Born charges with their ground state (8 atoms, 75 k-points, 6×6×6 k-mesh for the density and further k-points of its own for the field's response): 51 s on 16 vCPUs (AMD EPYC).", "pydefect, finite-size charge corrections, 27 runs: 1 to 3 s each on 4 vCPUs, summing to 55 s.", "Its runs, timed or not, include those on the perfect crystal, and the semilocal search for the defect's structures."]}}